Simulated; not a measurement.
{"formula": "CsCo2P2", "space_group": "I4/mmm", "property": "orbital make-up of the electronic states", "method": {"name": "r²SCAN, with Löwdin's projections of the states", "program": "our DFT code", "known_error": "In our tests on 61 crystals, our DFT code and VASP agreed within 0.05 eV on a centre and 1 point on a share nine times in ten, but another choice of orbitals often changes a share by 10 to 60% of itself, and typically moves a centre by 0.1 eV, or by 0.3 for an early metal's d and 0.7 for a metal's p."}, "notes": ["Our DFT code projects the states on free atoms' orbitals, made orthogonal by Löwdin's method, and our own script averages over energy, so counts and shares are approximate.", "A shell's centre is the mean energy of the middle 80% of its filled states, over all its element's atoms, and its marks are the means around their 10% and 90% points. Its count includes its share of the bonds, so a formally empty shell has one too.", "Energies are from the Fermi level, and states are counted down to −12 eV, or −17 for Cs 5p and P 3p. A shell may have gaps between its marks, so its centre is a mean and needn't be a level. Weight in a distant band can pull a mark far out, and the centre too.", "Densities of states are of both spins, and are converged to about 5%, except beside narrow peaks and in dips. Those at the Fermi level are averaged over about 0.1 eV, so beside a steep edge they take in its tail.", "The empty d shell of Cs isn't projected on, though those of Ca, Sr and Ba are. So the other atoms' figures take in part of that weight, and can read up to about a fifth higher than they would beside one of those three.", "The rest of the states lies in shells that aren't named, such as most elements' outer s, or in no orbital, as between the atoms. Most metals' empty p shells aren't projected on, so their neighbours' counts and shares take in part of that weight.", "These states are calculated without spin–orbit coupling, which would split Cs 5p."], "values": {"filled_shells": {"Cs 5p": {"electrons_per_atom": 5.9, "centre_eV": -9.94, "lower_mark_eV": -11.0, "upper_mark_eV": -9.0}, "Co 3d": {"electrons_per_atom": 8.0, "centre_eV": -2.59, "lower_mark_eV": -4.8, "upper_mark_eV": -1.2}, "P 3p": {"electrons_per_atom": 3.8, "centre_eV": -4.2, "lower_mark_eV": -6.1, "upper_mark_eV": -1.7}}, "states_at_the_fermi_level_per_eV_per_atom": 0.36, "mean_states_per_eV_per_atom_in_ranges_from_the_fermi_level": {"−1.5 to 0 eV": 0.51, "−0.3 to 0 eV": 0.26, "0 to 0.3 eV": 0.76, "0 to 1.5 eV": 0.71}, "shares_at_the_fermi_level_percent": {"Co 3d": 60, "P 3p": 32, "the rest": 8}, "states_at_the_fermi_level_per_eV_per_atom_of_its_element": {"Co 3d": 0.54, "P 3p": 0.29}}, "structure": {"cell": {"a": 3.67, "c": 14.594}, "sites": [["Cs", "2a", 0, 0, 0], ["Co", "4d", 0, 0.5, 0.25], ["P", "4e", 0, 0, 0.3309]], "relaxed_in": "r²SCAN", "starting_structure": "a calculated one from the Materials Cloud three-dimensional crystals database, as copied in the data set Massive Atomic Diversity"}, "ground_state": {"method": "r²SCAN", "program": "our DFT code", "energy_above_hull_meV_per_atom": 0, "magnetic_order": "none"}, "notes_on_the_results": {"notes": ["Within 1.5 eV of the Fermi level the density of states, per eV and atom and averaged over about 0.1 eV, is highest (1.93) at the lower end of that range. Within 1.5 eV of the Fermi level it is lowest (0.18) at −0.40 eV."]}, "run_times": {"this_property": ["Our DFT code, r²SCAN single point with density of states (5 atoms, 10×10×10 k-mesh, 18×18×18 k-mesh for the density of states): 15 s on 16 vCPUs (AMD EPYC)."]}}